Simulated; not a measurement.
{"formula": "Li3MnRuO6", "space_group": "C2", "property": "electric field gradients and quadrupole couplings", "method": {"name": "r²SCAN+U (U = 1.7 eV on Mn)", "program": "dft", "known_error": "In our tests on 74 crystals, none a known magnet or with a U, 83 quadrupole couplings lay typically 10% from the measured ones, but small ones can be far off, and in four salts with nearly degenerate d orbitals Fe's Mössbauer splittings were mostly 1.6 to 3 times too large."}, "notes": ["The gradients are for atoms at rest. Vzz is the tensor's principal value of largest size. A coupling is the size of eQVzz/h, for the isotope's tabulated quadrupole moment Q (Stone, IAEA, INDC(NDS)-0833, 2021). A site's number counts its element's sites in the structure's order.", "The gradients are those of the magnetic state, whose order, uneven filling of the orbitals or slight distortion can give a site a gradient or an asymmetry that the structure's symmetry forbids. Where it makes a site's atoms differ, the largest is given. An NQR line leaves out the hyperfine field of that order, which would split it.", "The remaining notes are on the crystal's structure and ground state.", "r²SCAN+U can choose the wrong magnetic order, or give one to a crystal that really has none."], "caution": "The crystal's structure or ground state is in some doubt; see the notes after the results.", "structure": {"cell": {"a": 4.948, "b": 8.813, "c": 5.028, "beta": 107.29}, "sites": [["Li", "2a", 0, 0, 0], ["Li", "2a", 0, 0.3191, 0], ["Li", "2b", 0, 0.1532, 0.5], ["Mn", "2b", 0, 0.4895, 0.5], ["Ru", "2b", 0, 0.8162, 0.5], ["O", "4c", 0.2227, 0.6499, 0.7147], ["O", "4c", 0.2376, 0.3402, 0.7218], ["O", "4c", 0.2519, 0.4707, 0.279]], "relaxed_in": "r²SCAN+U (U = 1.7 eV on Mn)", "starting_structure": "a calculated one from the Open Quantum Materials Database"}, "values": {"sites": {"Li1": {"Vzz_1e21_V_per_m2": -0.05, "asymmetry": 0.48, "isotope": "7Li", "quadrupole_coupling_size_MHz": 0.048, "highest_NQR_line_MHz": 0.025}, "Li2": {"Vzz_1e21_V_per_m2": -0.037, "asymmetry": 0.68, "isotope": "7Li", "quadrupole_coupling_size_MHz": 0.036, "highest_NQR_line_MHz": 0.019}, "Li3": {"Vzz_1e21_V_per_m2": -0.091, "asymmetry": 0.17, "isotope": "7Li", "quadrupole_coupling_size_MHz": 0.088, "highest_NQR_line_MHz": 0.044}, "Mn": {"Vzz_1e21_V_per_m2": 0.72, "asymmetry": 0.12, "Vzz_axis": "at 72° to its shortest bond (to O)", "isotope": "55Mn", "quadrupole_coupling_size_MHz": 5.78, "highest_NQR_line_MHz": 1.73}, "Ru": {"Vzz_1e21_V_per_m2": 3.44, "asymmetry": 0.4, "isotope": "101Ru", "quadrupole_coupling_size_MHz": 38.3, "highest_NQR_line_MHz": 11.2}, "O1": {"Vzz_1e21_V_per_m2": -5.63, "asymmetry": 0.4, "isotope": "17O", "quadrupole_coupling_size_MHz": 3.48, "highest_NQR_line_MHz": 1.01}, "O2": {"Vzz_1e21_V_per_m2": -5.95, "asymmetry": 0.54, "isotope": "17O", "quadrupole_coupling_size_MHz": 3.68, "highest_NQR_line_MHz": 1.05}, "O3": {"Vzz_1e21_V_per_m2": -5.56, "asymmetry": 0.62, "isotope": "17O", "quadrupole_coupling_size_MHz": 3.44, "highest_NQR_line_MHz": 0.97}}}, "ground_state": {"method": "r²SCAN+U", "program": "dft", "energy_above_hull_meV_per_atom": 35, "magnetic_order": "ferrimagnetic"}, "notes_on_the_results": {"notes": ["By Löwdin's projections, Mn's d orbitals hold 5.00 electrons, and dxy + dx²−y² − (dxz + dyz)/2 − dz² is +0.01, with z along the axis of Vzz. These counts move charge from anions to cations, so they compare only between sites with like neighbours, and to about 0.03 electron. A positive imbalance makes Vzz more positive, but uneven p orbitals, which aren't counted, often outweigh it.", "The remaining notes are on the crystal's structure and ground state.", "The crystal has moments on Ru, which has no U, and in our tests on such compounds the gap in r²SCAN+U was typically a third of HSE06's.", "The ground state leaves out spin–orbit coupling, which is strong on Ru, and can change or remove the moments, and with them the order and any gap."]}, "run_times": {"this_property": ["r²SCAN+U single point with electric field gradients (11 atoms, 450 k-points, spin-polarised): 28 s on 16 vCPUs (Intel Xeon).", "r²SCAN+U single point (11 atoms, 450 k-points, spin-polarised): 38 s on 16 vCPUs (Intel Xeon).", "Together these used 18 vCPU-minutes."]}}